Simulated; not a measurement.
{"molecule": "CoH", "what": "How cobalt monohydride ionises, takes up an electron and breaks into ions, in the gas", "formula": "HCo", "about": "Each species is calculated as one molecule in vacuum, in its lowest form found. Molecules are chosen to fill series, and some have never been made.", "series": ["The ions of MH, in the gas", "The ions of CoX, in the gas", "The ions of CoHFₙ, in the gas", "The ions of CoHClₙ, in the gas", "The ions of CoH(CO)ₙ, in the gas", "Ions by the loss of H from MH, in the gas", "Ions by the loss of X from CoX, in the gas", "Ions by the loss of H from CoHFₙ, in the gas", "Ions by the loss of H from CoHClₙ, in the gas", "Ions by the loss of H from CoH(CO)ₙ, in the gas"], "method": {"program": "PySCF 2.15.1, with density fitting. Our own code converges most of its orbitals, by direct minimisation, moves the atoms, and does some of its sums in a faster order.", "structures": "Relaxed in ωB97X-D3(BJ) and def2-TZVP (def2-SVP on C and H past 12 atoms), with core potentials beyond Kr, and with diffuse s and p functions for an anion. Differences of its forces gave the harmonic vibrations. Hirshfeld's charges and spins rest on spherical, spin-restricted Hartree–Fock atoms in their ground configurations, with fractional fillings.", "search": "A neutral's shapes, conformers and spins were searched with the learned potential OrbMol-v2, and then with DFT. Each ion was relaxed in its likely spins, first in def2-SVP, from the neutral's structure, from forms that the potential proposed and, with up to 8 atoms, from stretched and bent ones. It's the lowest form that any start reached, even if its bonds changed. Other isomers weren't searched for, and may lie lower.", "energies": "Differences of single points on those structures, with all electrons and scalar relativity (X2C), in x2c-TZVPPall with diffuse s, p and d functions (on H, x2c-TZVPall with a diffuse s). Each electronic state is the lowest found in ωB97X-D3(BJ), and the other methods start from it. Open shells are unrestricted, and so is a singlet where that was found to lower it. The main method is ωB97M-V, whose VV10 term is added after convergence, and B2GP-PLYP is a double hybrid. Each species has the spin that is lowest in ωB97M-V, unless all three other functionals put another lower. PBE0, and r²SCAN more so, tend to spread a hole or an extra electron too widely, which makes such ions too stable. An anion counts only if it holds its electron, in ωB97M-V and at its own structure, since the energy of one that doesn't depends on the basis.", "CCSD(T)": "On BHandHLYP's determinant of the same state, in x2c-QZVPPall with diffuse s to f functions (on H, x2c-TZVPPall with diffuse s and p). The empty orbitals are cut to the natural ones with fillings over about 10⁻⁴, and MP2 adds the rest. The valence is correlated, with the outer core of groups 1 to 12 and the filled d shell of groups 13 and 14. It isn't extrapolated to a complete basis.", "shared_terms": "Every method's value includes the same spin–orbit shift, from two-component X2C with Boettger's screening, in a split-valence basis, with 30% exact and 70% non-collinear Slater exchange, whose spin part is scaled where a transition metal's spin would otherwise change. In tests that scaling itself lowered a state by up to 0.14 eV (2% of an ionisation energy), and which states had it isn't recorded. The shift can also miss much of a degenerate level's lowering, which matters most in small radicals of heavy metals. Adiabatic values and thresholds are for 0 K, with the same unscaled zero-point energies. Vertical ones have none. An affinity is positive where the anion lies below the neutral."}, "checks_against_measurements": ["On 24 measured vertical ionisation energies of transition metals' compounds (d⁰ and d¹⁰ halides and oxides, metallocenes and two carbonyls), ωB97M-V is off by a mean of 0.22 eV (2.3%), which passes the limit of 5% that was set beforehand, as do its trends. It had no case like this one, so this counts as unchecked.", "On 23 measured adiabatic ionisation energies of transition metals' compounds (small oxides, carbonyls, Cp compounds and three monofluorides), ωB97M-V is off by a mean of 0.22 eV (2.9%), which passes the limit of 5% that was set beforehand, as do its trends. It had no case like this one, so this counts as unchecked.", "On 36 measured adiabatic electron affinities of transition metals' compounds (mostly oxides and carbonyls, with only two halides), ωB97M-V is off by a mean of 0.20 eV (9.8%), which passes the limit of 12% that was set beforehand, as do its trends. It had no case like this one, so this counts as unchecked.", "On 14 measured vertical detachment energies (two thirds of them of metal halides' closed-shell anions), ωB97M-V is off by a mean of 0.13 eV (2.7%), but that is too few to judge. It gave no value for 1 more. Its mean signed error is -2.0%, and its largest is 0.22 eV. Its differences between related molecules are 17% off, and 5 of the 5 that are clearly not zero have the right sign. The other methods' mean errors are PBE0-D3(BJ) 11.1% on 14, r²SCAN-D4 15.0% on 14, B2GP-PLYP-D3(BJ) 5.4% on 14, CCSD(T) 1.2% on 14.", "On 16 measured thresholds of dissociative ionisation (of halomethanes, three hydrides and three carbonyls), ωB97M-V is off by a mean of 0.25 eV (2.1%), which passes the limit of 3% that was set beforehand, as do its trends. It had no case like this one, so this counts as unchecked.", "Vertical affinities and the other thresholds have no check of their own."], "check_of_the_search": "120 of these molecules, of up to 25 atoms, were drawn at random and calculated again from other starts, with twice the search. Of 63 main-group ones, 59 kept their ionisation energies and adiabatic affinity within 0.05 eV (about 0.5% of an ionisation energy), and in 1 a value changed by over 0.2 eV or only one search found the ion. Of 57 with a transition metal, 54 kept their ionisation energies and adiabatic affinity within 0.05 eV (about 0.5% of an ionisation energy), and in none a value changed by over 0.2 eV or only one search found the ion.", "check_in_a_second_code": "Psi4 1.11 repeated ωB97M-V's single points for 56 small molecules drawn at random, from its own first guess and with no search for the electronic state. Of 99 adiabatic ionisation energies and affinities, 88 agree within 0.02 eV (about 0.2% of an ionisation energy, or 1% of an affinity), and 9 differ by over 0.1 eV. In 8 of those Psi4's total energies are the higher, as they would be if it stopped in a higher state. The median difference is 0.3 meV. ", "doubts": ["Some of these results are doubtful; see the notes after them."], "ionisation": {"vertical_ionisation_energy": {"eV": {"ωB97M-V": 8.06, "PBE0-D3(BJ)": 7.95, "r²SCAN-D4": 8.18, "B2GP-PLYP-D3(BJ)": 7.49, "CCSD(T)": 7.9}, "agreement": "They agree on its sign, and span 0.69 eV (9% of ωB97M-V's).", "of_which_eV": {"spin–orbit": 0.0}}, "adiabatic_ionisation_energy": {"eV": {"ωB97M-V": 8.07, "PBE0-D3(BJ)": 7.96, "r²SCAN-D4": 8.19, "B2GP-PLYP-D3(BJ)": 7.5, "CCSD(T)": 7.9}, "agreement": "They agree on its sign, and span 0.69 eV (9% of ωB97M-V's).", "of_which_eV": {"zero-point": 0.01, "spin–orbit": 0.0}}, "the_ion's_relaxation_from_the_neutral's_structure_in_ωB97M-V_eV": 0.0, "the_orbital_that_is_emptied_in_ωB97M-V": {"percent_on": {"Co 3d": 53, "Co 4s": 45}, "rms_radius_Å": 1.3, "without_that_electron_it_is_a": "quartet"}}, "attachment": {"vertical_electron_affinity": {"eV": {"ωB97M-V": 0.46, "PBE0-D3(BJ)": 0.6, "r²SCAN-D4": 0.72, "B2GP-PLYP-D3(BJ)": 0.67, "CCSD(T)": 0.64}, "agreement": "They agree on its sign, and span 0.26 eV (57% of ωB97M-V's).", "of_which_eV": {"spin–orbit": 0.0}}, "adiabatic_electron_affinity": {"eV": {"ωB97M-V": 0.5, "PBE0-D3(BJ)": 0.64, "r²SCAN-D4": 0.76, "B2GP-PLYP-D3(BJ)": 0.7, "CCSD(T)": 0.64}, "agreement": "They agree on its sign, and span 0.26 eV (52% of ωB97M-V's).", "of_which_eV": {"zero-point": 0.02, "spin–orbit": 0.0}}, "anion's_vertical_detachment_energy": {"eV": {"ωB97M-V": 0.58, "PBE0-D3(BJ)": 0.71, "r²SCAN-D4": 0.84, "B2GP-PLYP-D3(BJ)": 0.79, "CCSD(T)": 0.77}, "agreement": "They agree on its sign, and span 0.26 eV (45% of ωB97M-V's).", "of_which_eV": {"spin–orbit": 0.0}}, "the_ion's_relaxation_from_the_neutral's_structure_in_ωB97M-V_eV": -0.02, "the_extra_electron's_orbital_in_the_relaxed_anion_in_ωB97M-V": {"percent_on": {"Co 4s": 43, "H 1s": 24, "beyond the free atoms' filled and partly filled shells": 30}, "rms_radius_Å": 2.4, "without_that_electron_it_is_a": "triplet"}}, "breaking": {"a_threshold_is": "The least energy that an electron has to bring, for two parts at rest in their lowest forms. An ion can appear later than that, since no barrier or rate of breaking is calculated, and attachment happens only at the molecule's resonances, which aren't calculated either. A negative threshold means that the step gives out energy. To break a bond into neutrals or an ion pair, an electron usually has to excite the molecule first, which can take several eV more than the energy given. Only the breaks that are listed were calculated, and another, such as one within a ligand or the loss of H2 or HX, may need less.", "breaks": [{"parts": [{"species": "Co", "name": "cobalt atom", "spins": {"Co": "quartet", "Co⁺": "triplet", "Co⁻": "triplet"}, "in_ωB97M-V_eV": {"adiabatic ionisation energy": 7.25, "adiabatic electron affinity": 1.0}}, {"species": "H", "name": "hydrogen atom", "spins": {"H": "doublet", "H⁺": "singlet", "H⁻": "singlet"}, "in_ωB97M-V_eV": {"adiabatic ionisation energy": 13.45, "adiabatic electron affinity": 0.76}}], "thresholds": [{"bond dissociation energy at 0 K": "CoH → Co + H", "eV": {"ωB97M-V": 2.83, "PBE0-D3(BJ)": 2.5, "r²SCAN-D4": 2.61, "B2GP-PLYP-D3(BJ)": 1.84, "CCSD(T)": 2.7}, "agreement": "They agree on its sign, and span 0.99 eV (35% of ωB97M-V's).", "of_which_eV": {"zero-point": -0.11, "spin–orbit": 0.0}}, {"dissociative ionisation": "e⁻ + CoH → Co⁺ + H + 2 e⁻", "eV": {"ωB97M-V": 10.08, "PBE0-D3(BJ)": 10.12, "r²SCAN-D4": 10.59, "B2GP-PLYP-D3(BJ)": 9.26, "CCSD(T)": 10.1}, "agreement": "They agree on its sign, and span 1.33 eV (13% of ωB97M-V's).", "of_which_eV": {"zero-point": -0.11, "spin–orbit": -0.05}, "dissociation_energy_of_CoH⁺_into_these_in_ωB97M-V_eV": 2.01}, {"dissociative ionisation": "e⁻ + CoH → Co + H⁺ + 2 e⁻", "eV": {"ωB97M-V": 16.28, "PBE0-D3(BJ)": 16.13, "r²SCAN-D4": 16.22, "B2GP-PLYP-D3(BJ)": 15.42, "CCSD(T)": 16.3}, "agreement": "They agree on its sign, and span 0.88 eV (5% of ωB97M-V's).", "of_which_eV": {"zero-point": -0.11, "spin–orbit": 0.0}, "dissociation_energy_of_CoH⁺_into_these_in_ωB97M-V_eV": 8.21}, {"dissociative attachment": "e⁻ + CoH → Co⁻ + H", "eV": {"ωB97M-V": 1.83, "PBE0-D3(BJ)": 1.63, "r²SCAN-D4": 1.7, "B2GP-PLYP-D3(BJ)": 0.98, "CCSD(T)": 1.64}, "agreement": "They agree on its sign, and span 0.85 eV (46% of ωB97M-V's).", "of_which_eV": {"zero-point": -0.11, "spin–orbit": 0.0}, "dissociation_energy_of_CoH⁻_into_these_in_ωB97M-V_eV": 2.33}, {"dissociative attachment": "e⁻ + CoH → Co + H⁻", "eV": {"ωB97M-V": 2.07, "PBE0-D3(BJ)": 1.91, "r²SCAN-D4": 1.94, "B2GP-PLYP-D3(BJ)": 1.34, "CCSD(T)": 1.98}, "agreement": "They agree on its sign, and span 0.73 eV (35% of ωB97M-V's).", "of_which_eV": {"zero-point": -0.11, "spin–orbit": 0.0}, "dissociation_energy_of_CoH⁻_into_these_in_ωB97M-V_eV": 2.57}, {"ion pair": "e⁻ + CoH → Co⁺ + H⁻ + e⁻", "eV": {"ωB97M-V": 9.32, "PBE0-D3(BJ)": 9.53, "r²SCAN-D4": 9.91, "B2GP-PLYP-D3(BJ)": 8.75, "CCSD(T)": 9.38}, "agreement": "They agree on its sign, and span 1.16 eV (12% of ωB97M-V's).", "of_which_eV": {"zero-point": -0.11, "spin–orbit": -0.05}}]}], "notes": ["In ωB97M-V the lowest dissociative ionisation here is e⁻ + CoH → Co⁺ + H + 2 e⁻, at 10.08 eV. It's the lowest in the other methods too.", "In ωB97M-V the lowest dissociative attachment here is e⁻ + CoH → Co⁻ + H, at 1.83 eV. It's the lowest in the other methods too."]}, "structures": [{"species": "CoH", "spin": "triplet", "⟨S²⟩_in_ωB97M-V": 2.07, "spins_relaxed": ["singlet", "triplet", "quintet"], "starts_relaxed": {"by the learned potential": 26, "by DFT": 9}, "in_ωB97X-D3(BJ)": {"parts": [{"part": "Co", "count": 1, "Hirshfeld_charge_e": 0.12, "Hirshfeld_spin": 2.0}, {"part": "H", "count": 1, "distances_Å": {"Co–H": 1.533}, "Hirshfeld_charge_e": -0.12, "Hirshfeld_spin": 0.0}], "zero_point_energy_eV": 0.109, "harmonic_wavenumbers_cm⁻¹": "1759", "atoms_Å": "Co 0.000 0.000 0.000; H 0.178 0.372 1.477"}}, {"species": "CoH⁺", "spin": "quartet", "⟨S²⟩_in_ωB97M-V": 3.76, "spins_relaxed": ["doublet", "quartet"], "starts_relaxed": {"by DFT": 8}, "in_ωB97X-D3(BJ)": {"parts": [{"part": "Co", "count": 1, "Hirshfeld_charge_e": 0.99, "Hirshfeld_spin": 2.89}, {"part": "H", "count": 1, "distances_Å": {"Co–H": 1.519}, "Hirshfeld_charge_e": 0.01, "Hirshfeld_spin": 0.11}], "zero_point_energy_eV": 0.119, "harmonic_wavenumbers_cm⁻¹": "1927", "atoms_Å": "Co 0.000 0.000 0.000; H 0.142 0.359 1.469"}}, {"species": "CoH⁻", "spin": "quartet", "⟨S²⟩_in_ωB97M-V": 3.77, "spins_relaxed": ["doublet", "quartet"], "electronic_energies_of_other_low_spins_over_this_one_eV": {"doublet": {"ωB97M-V": 0.26, "PBE0-D3(BJ)": 0.3, "r²SCAN-D4": 0.27, "B2GP-PLYP-D3(BJ)": -0.23, "note": "This is a mixture of spins (⟨S²⟩ is 1.62 in ωB97M-V), so the pure doublet's gap may differ much."}}, "starts_relaxed": {"by DFT": 8}, "in_ωB97X-D3(BJ)": {"parts": [{"part": "Co", "count": 1, "Hirshfeld_charge_e": -0.74, "Hirshfeld_spin": 2.9}, {"part": "H", "count": 1, "distances_Å": {"Co–H": 1.641}, "Hirshfeld_charge_e": -0.26, "Hirshfeld_spin": 0.09}], "zero_point_energy_eV": 0.09, "harmonic_wavenumbers_cm⁻¹": "1452", "atoms_Å": "Co 0.000 0.000 0.000; H 0.126 0.375 1.593"}}], "notes_on_the_results": {"doubts": ["The double hybrid lies 0.82 eV outside the other functionals' range for e⁻ + CoH → Co⁺ + H + 2 e⁻ (and over 0.6 eV for 3 more thresholds). Either side may be wrong, as where one determinant describes a species badly.", "In the reference determinant of CCSD(T), CoH is a mixture of spins (⟨S²⟩ is 2.36, against 2.00 for a pure triplet), which makes CCSD(T) and B2GP-PLYP-D3(BJ) less sure.", "In B2GP-PLYP-D3(BJ), CoH slid away from the electronic state that it started in.", "The methods disagree on the spin of CoH⁻: the doublet is lower in B2GP-PLYP-D3(BJ), by up to 0.23 eV. The relaxed CoH⁻ is taken as the quartet in every method.", "In the reference determinant of CCSD(T), CoH at the anion's structure is a mixture of spins (⟨S²⟩ is 2.53, against 2.00 for a pure triplet), which makes CCSD(T) and B2GP-PLYP-D3(BJ) less sure.", "In B2GP-PLYP-D3(BJ), CoH at the anion's structure slid away from the electronic state that it started in."]}, "run_times": ["search over shapes, conformers and spins, with the learned potential OrbMol-v2 (2 atoms): 11 s on 4 vCPUs (AMD EPYC).", "ωB97X-D3(BJ) relaxations of a neutral species, with its vibrations, and its single points in four functionals and with spin–orbit coupling, and its ions at that structure, its Hartree–Fock orbitals and its dipole in small fields, in PySCF, 3 runs (1 to 2 atoms): 6 to 109 s each on 4 vCPUs (AMD EPYC).", "CCSD(T) in a quadruple-zeta basis, in PySCF, 9 runs (1 to 2 atoms): 4 to 41 s each on 4 vCPUs (AMD EPYC).", "ωB97X-D3(BJ) relaxations of a cation, with its vibrations, and its single points in four functionals and with spin–orbit coupling, in PySCF, 3 runs (1 to 2 atoms): 4 to 60 s each on 4 vCPUs (AMD EPYC).", "ωB97X-D3(BJ) relaxations of an anion, with its vibrations, and its single points in four functionals and with spin–orbit coupling, in PySCF, 3 runs (1 to 2 atoms): 4 to 104 s each on 4 vCPUs (AMD EPYC)."]}